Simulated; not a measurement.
{"formula": "NaYSi2O6", "space_group": "C2/c", "property": "spin–orbit splittings at the band edges", "method": {"name": "r²SCAN with spin–orbit coupling", "program": "dft", "known_error": "In our tests on 11 semiconductors with no atom heavier than tellurium, r²SCAN's split-off energies were typically 5% under the measured ones (in Carrier and Wei, arXiv:cond-mat/0403409), while its gaps are usually too narrow, and its spin splittings have had only one test against measurement (Sakano et al., arXiv:1205.3005)."}, "notes": ["The bands, and so the gap, were made self-consistent with spin–orbit coupling, with no atom moved.", "The crystal has an inversion, which with time reversal keeps every level twofold, so no band's spins are split.", "The remaining notes are on the crystal's structure and ground state.", "The gap in r²SCAN is typically 20 to 30% too narrow, by our tests."], "values": {"r²SCAN_gap_without_the_coupling_eV": 5.69, "r²SCAN_gap_with_the_coupling_eV": 5.69, "valence_top_at": "Γ", "conduction_bottom_at": "Γ", "valence_spin_splitting_meV": 0, "valence_spin_splitting_coefficient_α_eV_Å": 0, "conduction_spin_splitting_meV": 0, "conduction_spin_splitting_coefficient_α_eV_Å": 0}, "structure": {"cell": {"a": 8.194, "b": 10.422, "c": 17.525, "beta": 100.31}, "sites": [["Na", "4e", 0, 0.1216, 0.25], ["Na", "8f", 0.182, 0.1897, 0.0836], ["Y", "4e", 0, 0.6078, 0.25], ["Y", "8f", 0.1908, 0.4507, 0.5713], ["Si", "8f", 0.0092, 0.172, 0.5998], ["Si", "8f", 0.1319, 0.3279, 0.3979], ["Si", "8f", 0.2336, 0.1191, 0.7436], ["O", "8f", 0.0017, 0.3228, 0.8785], ["O", "8f", 0.0235, 0.4011, 0.4517], ["O", "8f", 0.0608, 0.0886, 0.6807], ["O", "8f", 0.0913, 0.1794, 0.3833], ["O", "8f", 0.1255, 0.4037, 0.3146], ["O", "8f", 0.1551, 0.1176, 0.9527], ["O", "8f", 0.1727, 0.1577, 0.5556], ["O", "8f", 0.2159, 0.4964, 0.1969], ["O", "8f", 0.2286, 0.2603, 0.7779]], "relaxed_in": "r²SCAN", "starting_structure": "a calculated one from the Materials Project"}, "ground_state": {"method": "r²SCAN", "program": "dft", "energy_above_hull_meV_per_atom": 3, "magnetic_order": "none"}, "notes_on_the_results": {"notes": ["Without the coupling, neither edge is a threefold level that lies clear of the other bands, so no split-off energy is given."]}, "run_times": {"this_property": ["r²SCAN+SOC single point with band energies (60 atoms, 18 k-points, with a search for the band edges over many further k-points): 85 s on 16 vCPUs (Intel Xeon)."]}}